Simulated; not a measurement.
{"formula": "Rh5PdIn6", "space_group": "Cmmm", "property": "orbital make-up of the electronic states", "method": {"name": "r²SCAN, with Löwdin's projections of the states", "program": "our DFT code", "known_error": "In our tests on 61 crystals, our DFT code and VASP agreed within 0.05 eV on a centre and 1 point on a share nine times in ten, but another choice of orbitals often changes a share by 10 to 60% of itself, and typically moves a centre by 0.1 eV, or by 0.3 for an early metal's d and 0.7 for a metal's p."}, "notes": ["Our DFT code projects the states on free atoms' orbitals, made orthogonal by Löwdin's method, and our own script averages over energy, so counts and shares are approximate.", "A shell's centre is the mean energy of the middle 80% of its filled states, over all its element's atoms, and its marks are the means around their 10% and 90% points. Its count includes its share of the bonds, so a formally empty shell has one too.", "Energies are from the Fermi level, and states are counted down to −12 eV, or −17 for In 5s and In 5p. A shell may have gaps between its marks, so its centre is a mean and needn't be a level. Weight in a distant band can pull a mark far out, and the centre too.", "Densities of states are of both spins, and are converged to about 5%, except beside narrow peaks and in dips. Those at the Fermi level are averaged over about 0.1 eV, so beside a steep edge they take in its tail.", "The rest of the states lies in shells that aren't named, such as most elements' outer s, or in no orbital, as between the atoms. Most metals' empty p shells aren't projected on, so their neighbours' counts and shares take in part of that weight.", "These states are calculated without spin–orbit coupling, which would split In 5p."], "values": {"filled_shells": {"Rh 4d": {"electrons_per_atom": 8.5, "centre_eV": -2.5, "lower_mark_eV": -4.5, "upper_mark_eV": -1.2}, "Pd 4d": {"electrons_per_atom": 9.4, "centre_eV": -3.58, "lower_mark_eV": -5.2, "upper_mark_eV": -2.0}, "In 5s": {"electrons_per_atom": 0.9, "centre_eV": -7.02, "lower_mark_eV": -9.2, "upper_mark_eV": -4.3}, "In 5p": {"electrons_per_atom": 2.0, "centre_eV": -4.22, "lower_mark_eV": -7.9, "upper_mark_eV": -1.3}}, "states_at_the_fermi_level_per_eV_per_atom": 0.54, "mean_states_per_eV_per_atom_in_ranges_from_the_fermi_level": {"−1.5 to 0 eV": 0.47, "−0.3 to 0 eV": 0.47, "0 to 0.3 eV": 0.52, "0 to 1.5 eV": 0.41}, "shares_at_the_fermi_level_percent": {"Rh 4d": 62, "In 5p": 25, "Pd 4d": 4, "In 5s": 3, "the rest": 6}, "states_at_the_fermi_level_per_eV_per_atom_of_its_element": {"Rh 4d": 0.81, "Pd 4d": 0.28, "In 5s": 0.03, "In 5p": 0.27}}, "structure": {"cell": {"a": 4.603, "b": 13.817, "c": 6.271}, "sites": [["Rh", "2a", 0, 0, 0], ["Rh", "4i", 0, 0.3349, 0], ["Rh", "4j", 0, 0.3346, 0.5], ["Pd", "2d", 0, 0, 0.5], ["In", "4l", 0, 0.5, 0.2483], ["In", "8n", 0, 0.1683, 0.2494]], "relaxed_in": "r²SCAN", "starting_structure": "a calculated one from the Alexandria database"}, "ground_state": {"method": "r²SCAN", "program": "our DFT code", "energy_above_hull_meV_per_atom": 11, "magnetic_order": "none"}, "notes_on_the_results": {"notes": ["Within 1.5 eV of the Fermi level the density of states, per eV and atom and averaged over about 0.1 eV, is highest (1.50) at the lower end of that range. Within 1.5 eV of the Fermi level it is lowest (0.19) at −0.60 eV."]}, "run_times": {"this_property": ["Our DFT code, r²SCAN single point with density of states (12 atoms, 384 k-points, 2,475-point k-mesh for the density of states): 48 s on 16 vCPUs (AMD EPYC)."]}}